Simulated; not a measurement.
{"formula": "MnPdTe", "space_group": "F-43m", "property": "orbital make-up of the electronic states", "method": {"name": "r²SCAN, with Löwdin's projections of the states", "program": "our DFT code", "known_error": "In our tests on 61 crystals, our DFT code and VASP agreed within 0.05 eV on a centre and 1 point on a share nine times in ten, but another choice of orbitals often changes a share by 10 to 60% of itself, and typically moves a centre by 0.1 eV, or by 0.3 for an early metal's d and 0.7 for a metal's p."}, "notes": ["Our DFT code projects the states on free atoms' orbitals, made orthogonal by Löwdin's method, and our own script averages over energy, so counts and shares are approximate.", "A shell's centre is the mean energy of the middle 80% of its filled states, over all its element's atoms, and its marks are the means around their 10% and 90% points. Its count includes its share of the bonds, so a formally empty shell has one too.", "Energies are from the Fermi level, and states are counted down to −12 eV, or −17 for Te 5s and Te 5p. A shell may have gaps between its marks, so its centre is a mean and needn't be a level. Weight in a distant band can pull a mark far out, and the centre too.", "Densities of states are of both spins, and are converged to about 5%, except beside narrow peaks and in dips. Those at the Fermi level are averaged over about 0.1 eV, so beside a steep edge they take in its tail.", "The rest of the states lies in shells that aren't named, such as most elements' outer s, or in no orbital, as between the atoms. Most metals' empty p shells aren't projected on, so their neighbours' counts and shares take in part of that weight.", "These states are calculated without spin–orbit coupling, which would split Te 5p.", "The remaining notes are on the crystal's structure and ground state.", "r²SCAN can give a metal moments that are too large, or that the real one lacks, and can choose the wrong order.", "r²SCAN's large moments on Mn made several metals' volumes over 5% too large in our tests."], "caution": "The crystal's structure or ground state is in some doubt; see the notes after the results.", "values": {"filled_shells": {"Mn 3d": {"electrons_per_atom": 5.4, "centre_eV": -4.06, "lower_mark_eV": -5.3, "upper_mark_eV": -2.4}, "Pd 4d": {"electrons_per_atom": 9.4, "centre_eV": -3.96, "lower_mark_eV": -5.7, "upper_mark_eV": -2.2}, "Te 5s": {"electrons_per_atom": 1.8, "centre_eV": -12.83, "lower_mark_eV": -13.3, "upper_mark_eV": -7.9}, "Te 5p": {"electrons_per_atom": 4.6, "centre_eV": -4.54, "lower_mark_eV": -6.7, "upper_mark_eV": -1.4}}, "states_at_the_fermi_level_per_eV_per_atom": 0.022, "mean_states_per_eV_per_atom_in_ranges_from_the_fermi_level": {"−1.5 to 0 eV": 0.26, "−0.3 to 0 eV": 0.038, "0 to 0.3 eV": 0.044, "0 to 1.5 eV": 0.85}, "shares_at_the_fermi_level_percent": {"Te 5p": 44, "Mn 3d": 20, "Pd 4d": 19, "Te 5s": 4, "the rest": 12}, "states_at_the_fermi_level_per_eV_per_atom_of_its_element": {"Mn 3d": 0.013, "Pd 4d": 0.013, "Te 5s": 0.003, "Te 5p": 0.029}}, "structure": {"cell": {"a": 6.317}, "sites": [["Mn", "4a", 0, 0, 0], ["Pd", "4c", 0.25, 0.25, 0.25], ["Te", "4b", 0.5, 0.5, 0.5]], "relaxed_in": "r²SCAN", "starting_structure": "a calculated one from the Materials Project"}, "ground_state": {"method": "r²SCAN", "program": "our DFT code", "energy_above_hull_meV_per_atom": 58, "magnetic_order": "antiferromagnetic"}, "notes_on_the_results": {"notes": ["Within 1.5 eV of the Fermi level the density of states, per eV and atom and averaged over about 0.1 eV, is highest (2.18) at +1.40 eV. Within 1.5 eV of the Fermi level it is lowest (0.018) at −0.05 eV.", "The remaining notes are on the crystal's structure and ground state.", "Learned potentials relaxed some other structures of this formula and put them higher, and DFT didn't calculate them, so one may still be lower.", "The ground state's bands, in r²SCAN, touch or overlap only slightly, and that functional can close a real gap."]}, "run_times": {"this_property": ["Our DFT code, r²SCAN single point with density of states (12 atoms, 7×7×7 k-mesh, 12×12×12 k-mesh for the density of states, spin-polarised): 2.0 min on 16 vCPUs (AMD EPYC)."]}}